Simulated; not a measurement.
{"material": "amorphous Hf₆₆Al₂₃Mg₁₁ oxide", "nominal_atomic_percent": {"Al": 8.29, "Hf": 23.78, "Mg": 3.96, "O": 63.96}, "how_its_cells_were_made": "The learned potential PET-MAD-S 1.6 cooled 6 melts of about 98 atoms (starting temperature 4000 to 4500 K) at 89 to 99 K/ps, with its pressure corrected to DFT's, to 45% of their starting temperature, and then to 300 K in a few ps. VASP, in r²SCAN+rVV10 without spin, then relaxed each glass's atoms and volume at 0 K. Springs kept the hot anions from pairing. So fast a quench leaves more disorder than a real glass has, and the composition may really crystallise or unmix.", "cells": 6, "density": {"method": "The volume that VASP's r²SCAN+rVV10 gave after the learned potential's quench.", "known_error": "It was 4% from the measured density (root mean square) in 45 oxide glasses and dense films.", "g_per_cm3": 7.92}, "thermal_conductivity": {"method": "Calculated by the harmonic theory of Allen and Feldman, in r²SCAN+rVV10 without spin, by our plane-wave PAW DFT code. That relaxed each cell's atoms again at its volume, to 0.003 eV/Å, and found its force constants by perturbation theory, at 500 eV and Γ. They were interpolated to 4×4×4 wavevectors, with the long-ranged forces of the Born charges. A mode's diffusivity sums its couplings to the others by the heat flux, and we gave that sum's delta function a Gaussian's standard deviation of 1.2 to 1.3 meV, which is four spacings of the lower half of the modes. The modes have Bose–Einstein statistics, and the structure is frozen at every temperature. Anharmonicity, the long free paths of sound waves, any electrons' heat and a film's interfaces are left out.", "known_error": "It usually reads low, and it failed its check on films. For about 55 bulk oxide glasses at room temperature, it gave a median 0.8 of the measured value, and 0.65 to 1.1 for eight in ten. About a quarter of those were measured as diffusivities, which we multiplied by our own heat capacities. For 19 oxide and nitride films the median was 0.8 too, but that range was 0.5 to 1.6, and it predicted the changes between one laboratory's films no better than assuming none. In–Zn and In–Ga–Zn oxides read 0.45 to 0.75, and no oxide of Hf or Zr could be checked. Other temperatures are nearly unchecked, and the cold values can be much lower still, as Si₃N₄'s was at 100 K.", "numerical_tests": "In tests on three to fourteen oxide cells each, other k-points, a higher cutoff or HSE06 moved the value at 300 K by under 2%. Twice the atoms moved Al₂O₃'s by 2%, and SiO₂'s by −1 ± 8%. VASP's force constants, with our own sum, agreed within 3% in two cells.", "at_300_k_w_per_m_k": 0.871, "its_standard_error_over_the_cells": 0.02, "by_cell_at_300_k_w_per_m_k": {"1": 0.905, "2": 0.936, "3": 0.838, "4": 0.908, "5": 0.799, "6": 0.842}, "thermal_diffusivity_at_300_k_mm2_per_s": 0.336, "by_temperature_w_per_m_k": {"100 K": 0.393, "150 K": 0.563, "200 K": 0.698, "250 K": 0.798, "300 K": 0.871, "400 K": 0.964, "500 K": 1.02, "600 K": 1.05}}, "minimum_thermal_conductivity": {"method": "Cahill and Pohl's formula, for comparison, with the speeds of sound from Voigt's averages of VASP's r²SCAN+rVV10 elastic constants. For those a learned potential proposed how the ions follow a strain.", "known_error": "For about 75 oxides and nitrides, the value at 300 K was a median 1.0 times the measured one, and 0.7 to 1.6 for eight in ten. Such cells' Young's moduli average about a fifth under the measured ones, so the speeds are probably a tenth low.", "longitudinal_and_transverse_speeds_km_per_s": [5.24, 2.74], "at_300_k_w_per_m_k": 1.0, "at_high_temperature_w_per_m_k": 1.2}, "thermodynamics": {"method": "Our harmonic sums over the same r²SCAN+rVV10 modes of our DFT code, at constant volume.", "known_error": "They weren't checked against measurements. They leave out anharmonicity, expansion, the glass transition and the configurational entropy.", "heat_capacity_j_per_g_k": {"100 K": 0.126, "150 K": 0.195, "200 K": 0.251, "250 K": 0.295, "300 K": 0.327, "400 K": 0.369, "500 K": 0.393, "600 K": 0.407}, "vibrational_entropy_at_300_k_j_per_k_and_mole_of_atoms": 18.5, "zero_point_energy_mev_per_atom": 72.7}, "vibrations": {"method": "Our sums over the same harmonic r²SCAN+rVV10 modes and Allen–Feldman diffusivities of our DFT code, with the cells pooled. A participation ratio is 1 where all atoms share a mode's energy equally.", "known_error": "They weren't checked against measurements. In four cells of various glasses, VASP's wavenumbers agreed within about 5 cm⁻¹ (root mean square). So small a cell describes the lowest band poorly, and overstates a localised mode's participation ratio.", "columns": ["per cent of the modes", "their mean diffusivity in mm²/s", "per cent of the conductivity at 300 K", "their mean participation ratio at Γ", "per cent of the infrared intensity at Γ, by the Born charges of every cell"], "by_wavenumber_per_cm": {"0 to 50": [1.5, 0.886, 5.3, 0.18, 0.2], "50 to 100": [6.9, 0.482, 13.3, 0.2, 0.7], "100 to 150": [8.8, 0.375, 12.9, 0.23, 1.4], "150 to 200": [7.8, 0.317, 9.5, 0.31, 3.1], "200 to 250": [7.1, 0.288, 7.5, 0.36, 5.7], "250 to 300": [6.9, 0.3, 7.3, 0.38, 9.2], "300 to 350": [7.2, 0.323, 7.7, 0.39, 10.0], "350 to 400": [7.4, 0.328, 7.6, 0.38, 11.0], "400 to 450": [7.1, 0.319, 6.6, 0.36, 11.4], "450 to 500": [6.9, 0.303, 5.6, 0.36, 11.2], "500 to 550": [7.0, 0.288, 5.0, 0.34, 10.7], "550 to 600": [5.7, 0.277, 3.5, 0.31, 7.9], "600 to 650": [4.8, 0.273, 2.7, 0.3, 5.6], "650 to 700": [4.1, 0.286, 2.1, 0.29, 3.2], "700 to 750": [3.8, 0.268, 1.6, 0.24, 2.5], "750 to 800": [3.7, 0.207, 1.1, 0.19, 2.6], "800 to 850": [2.0, 0.157, 0.4, 0.11, 2.2], "850 to 900": [1.2, 0.122, 0.2, 0.07, 1.3], "900 to 950": [0.1, 0.143, 0.0, null, 0.0], "950 to 1000": [0.1, 0.016, 0.0, 0.02, 0.1]}}, "dielectric_response": {"method": "Perturbation theory in r²SCAN+rVV10 by our DFT code, on a shifted 2×2×2 mesh, with the ions' part from the harmonic modes at Γ. One soft mode can dominate that part in a cell, so these are medians over every cell.", "known_error": "These weren't themselves checked against measurements. In 356 oxide cells both constants were a median 2% above those of a method in VASP, whose static constant erred by about 25% against measured oxides. That one was 1.6 to 1.8 times too high for five of nine films with much La or Zr, and only 0.4 to 0.6 of the four highest measured constants, those of Nb₂O₅, SrTa₂O₆, LaLuO₃ and a bismuth borate.", "electronic_dielectric_constant": 3.98, "static_dielectric_constant": 18.1, "mean_born_charges_e": {"Al": 3.02, "Hf": 4.82, "Mg": 2.16, "O": -2.32}}, "run_times": ["r²SCAN+rVV10 relaxation, perturbation theory with a field and Allen–Feldman sums in our DFT code, 6 runs (97 to 100 atoms): 604 to 885 s each on 16 vCPUs (AMD EPYC, Intel Xeon)."]}